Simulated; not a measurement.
{"title": "Diffusion of Sb through Nb₄N₃, as an interstitial", "series": ["Guests in Nb₄N₃, between the sites", "Sb in conducting nitrides, between the sites"], "method": "Plane-wave PAW DFT in our DFT code, in a neutral periodic cell of the ideal crystal, of fixed size, at 0 K, with no zero-point energy or spin–orbit coupling. The learned potentials PET-MAD-S 1.6 and PET-OMat-S 1.0 proposed starting structures, and give none of the values. r²SCAN relaxed them with quicker settings: a 2×2×2 k-mesh, a smearing of 0.2 eV, coarser grids, larger cores for a host's late metals, and plane waves that fade out around 390 eV. r²SCAN's energies are single points at those structures, on a 6×6×6 mesh (interpolated from a coarser one) with that cutoff at 510 eV and a search for lower electronic and magnetic states, and are extrapolated from a smearing of 0.1 eV to none. PBEsol, RPBE and optB86b-vdW gave single points on the coarse mesh, with spin only where r²SCAN has moments and with those structures stretched to each one's own lattice, and take r²SCAN's correction for the mesh.", "search": "As the barrier was high, each potential first led a narrow search of its own. Since a low form had been set aside, a wider search let a displaced atom go about 6.1 Å from the guest, in place of 4.7. That one isn't kept. In the one that is, the potential found 30 forms and tried 97 paths between them. Over all the searches, r²SCAN made 97 relaxations, screened the saddles that could matter by single points, and made 64 climbing-image elastic bands, from bent starts. No saddle's vibrations were calculated. The search lets the guest push out a host atom that stays near, but adds no other defect to the ideal crystal. This is diffusion through the perfect lattice, while in a real film grain boundaries are often much faster.", "definitions": "The migration barrier is the highest saddle of the lowest path found on which the guest can travel without end, over the defect's lowest form. The highest saddle over the guest's own element is the solution energy plus the barrier. The guest comes from rhombohedral Sb. A relaxation volume is by how much the defect would swell the crystal at a fixed shape (which the bulk modulus also assumes), and directions are on the conventional cell's three axes.", "known_errors": "Interstitials' barriers in compounds haven't been checked against measurements. In tests, a final mesh 1.6 times as dense moved 9 barriers by 0.01 eV on average (0.4% of their size, and 0.03 eV at most), and 21 vacancies' formation energies by 0.03 eV on average (1.4% of their size, and 0.13 eV at most). Cells of twice the size moved 14 barriers by 0.09 eV on average (3.0% of their size, and 0.39 eV at most), and 12 vacancies' formation energies by 0.07 eV on average (2.3% of their size, and 0.29 eV at most). VASP in our DFT code's place moved 7 barriers by 0.01 eV on average (0.3% of their size, and 0.02 eV at most), and 4 vacancies' formation energies by 0.01 eV on average (0.3% of their size, and 0.02 eV at most). The search can miss a lower path or form. Of 53 routes that a test searched again, twice as hard and with other potentials, 4 ended with a saddle or a resting form over 0.1 eV lower, and 2 with one that much higher, by up to 23% of the barrier. ", "host": {"name": "Nb₄N₃", "structure": "Nb₄N₃ type, which is rock salt with ordered vacancies on a quarter of the nitrogen sites", "space_group": "I4/mmm (139)", "r²SCAN lattice constants, Å": [4.396, 4.396, 8.615], "r²SCAN bulk modulus, GPa": 299, "supercell": "112 sites, at least 12.31 Å from their images", "formation energy, eV per atom": {"r²SCAN": -1.13, "PBEsol": -1.17, "RPBE": -0.84, "optB86b-vdW": -1.16}, "r²SCAN mean Bader charges, e": {"Nb": 1.36, "N": -1.82}, "r²SCAN chemical potentials, in eV from the pure elements'": {"Nb-rich (where N vacancies cost nothing)": {"Nb": -0.1, "N": -2.51}, "N-rich (where Nb vacancies cost nothing)": {"Nb": -1.73, "N": -0.34}}}, "values": {"migration barrier, eV": {"r²SCAN": 3.8, "PBEsol": 3.86, "RPBE": 3.47, "optB86b-vdW": 3.8}, "solution energy, eV": {"r²SCAN": 7.09, "PBEsol": 6.79, "RPBE": 6.81, "optB86b-vdW": 6.7}, "highest saddle over the guest's own element, eV": {"r²SCAN": 10.88, "PBEsol": 10.65, "RPBE": 10.29, "optB86b-vdW": 10.5}, "directions": "That barrier is for travel within the (0 0 1) plane or any equivalent.", "migration barrier in all three dimensions (an upper bound), eV": {"r²SCAN": 4.97, "PBEsol": 5.08, "RPBE": 4.53, "optB86b-vdW": 5.04}, "agreement": "r²SCAN, PBEsol, RPBE and optB86b-vdW put the migration barrier from 3.47 to 3.86 eV, a spread of 10% of r²SCAN's value."}, "rates": {"about": "Each is log₁₀ of a rate in s⁻¹, as ν exp(−E/kT) with that functional's energy. ν is 11 THz, the frequency in a sine-shaped well of the limiting hop's r²SCAN height, length and mass. That leaves out the entropy and the number of equivalent hops, which can add two or more decades, and an error of 0.1 eV is 0.75 decades at 400 °C.", "one interstitial's passages over the highest saddle": {"100 °C": {"r²SCAN": -38.2, "PBEsol": -39.1, "RPBE": -33.8, "optB86b-vdW": -38.2}, "400 °C": {"r²SCAN": -15.4, "PBEsol": -15.9, "RPBE": -12.9, "optB86b-vdW": -15.4}, "800 °C": {"r²SCAN": -4.8, "PBEsol": -5.1, "RPBE": -3.3, "optB86b-vdW": -4.8}}}, "the lowest form, in r²SCAN": {"form": "The guest lies off the sites, 2.08 Å from the nearest.", "guest's nearest atoms' distances, Å": {"Nb": [2.52, 2.52, 2.56, 2.56, 2.56, 2.57], "N": [3.08, 3.08, 3.09, 3.1, 3.1, 3.11, 3.11, 3.12, 3.14, 3.14, 3.14, 3.14]}, "guest's Bader charge, e": -0.67, "guest's Bader volume, Å³": 19.0, "guest's moment, μB": 0.0, "relaxation volume, Å³": 22.4, "atoms around the guest (x y z from it, Å)": "Nb -0.07 -0.13 -2.51; Nb 0.03 0.14 2.51; Nb 2.56 0.00 -0.01; Nb -2.56 0.00 0.01; Nb 0.00 -2.56 0.02; Nb 0.00 2.57 -0.02; N 2.18 0.00 -2.18; N 0.00 -2.18 2.19; N 0.00 2.18 -2.19; N -2.20 0.00 2.18; N 2.22 0.00 2.16; N -2.24 0.00 -2.16; N 0.00 -2.26 -2.14; N 0.00 2.26 2.14; N 2.22 -2.22 0.00; N 2.22 2.22 0.01; N -2.22 -2.22 -0.01; N -2.22 2.22 0.00"}, "the highest saddle, in r²SCAN": {"on a hop in which": "an atom of N moves 3.27 Å", "that atom's nearest atoms' distances, Å": {"Nb": [1.88, 1.9, 2.06, 2.35], "N": [2.43]}, "guest's nearest atoms' distances, Å": {"Nb": [2.51, 2.52, 2.52, 2.53, 2.56, 2.61], "N": [2.98, 2.99, 2.99, 3.02, 3.07, 3.07, 3.14, 3.15, 3.18]}, "guest's Bader charge, e": -0.71, "guest's Bader volume, Å³": 19.1, "guest's moment, μB": 0.0, "relaxation volume, Å³": 29.4, "atoms around the guest (x y z from it, Å)": "Nb 2.48 -0.36 -0.10; Nb -2.51 -0.07 -0.02; Nb 0.31 -0.15 -2.50; Nb 0.11 -0.01 2.53; Nb 0.17 2.55 0.01; Nb 0.14 -2.60 0.02; N -2.07 -0.05 2.14; N -2.09 2.15 0.01; N -2.06 -0.06 -2.18; N 0.18 2.11 -2.15; N -2.09 -2.24 0.01; N 0.25 2.16 2.16; N 0.15 -2.29 -2.15; N 0.14 -2.26 2.18; N 2.30 -0.12 2.20; N 2.43 -0.02 -2.18; N 2.35 -2.42 0.02"}, "path": {"about": "Energies here are r²SCAN's with the quicker settings, over form A, which is the lowest with the final ones. These hops can be repeated without end, and each round advances the guest by 6.22 Å along [1 1 0] on average.", "forms": {"A": {"energy, eV": 0.0, "form": "The guest lies off the sites, 2.08 Å from the nearest."}, "B": {"energy, eV": 1.41, "form": "The guest lies off the sites, 2.06 Å from the nearest. Empty or shared site: N (3.2 Å from the guest). An atom of N (4.7 Å from the guest) lies off the sites, 2.13 Å from an atom of Nb."}, "C": {"energy, eV": 0.8, "form": "The guest is on a site of N, 0.01 Å from its centre. An atom of N (3.3 Å from the guest) lies off the sites, 2.16 Å from an atom of Nb."}}, "hops": [{"from": "A", "to": "B", "in which": "an atom of N moves 3.27 Å", "top, eV": 3.85}, {"from": "B", "to": "C", "in which": "the guest moves 3.19 Å", "top, eV": 3.2}, {"from": "C", "to": "B", "in which": "the guest moves 3.19 Å", "top, eV": 3.2}, {"from": "B", "to": "A", "in which": "an atom of N moves 3.27 Å", "top, eV": 3.85}]}, "run_times": ["r²SCAN relaxation of the perfect supercell, in our DFT code (112 atoms): 61 s on 16 vCPUs (AMD EPYC).", "r²SCAN single points at the full cutoff, on the fine mesh with a search for lower electronic states, and on the coarse mesh, in our DFT code (112 atoms): 877 s on 16 vCPUs (AMD EPYC).", "single points in PBEsol, RPBE, optB86b-vdW, in our DFT code (112 atoms): 143 s on 8 vCPUs (AMD EPYC).", "relaxations of a reference crystal or molecule in each functional, in our DFT code, 8 runs (1 to 7 atoms): 7 to 106 s each on 8 vCPUs (AMD EPYC).", "a search for forms and paths with the learned potential PET-OMat-S 1.0, which only proposes structures, 2 runs (113 atoms): 1,014 to 1,912 s each on 8 vCPUs (AMD EPYC, Intel Xeon).", "a stretch of the search for the lowest path, which is many r²SCAN relaxations and elastic bands, in our DFT code, 3 runs (113 atoms): 364 to 854 s each on one H100.", "a search for forms and paths with the learned potential PET-MAD-S 1.6, which only proposes structures (113 atoms): 9,403 s on 8 vCPUs (AMD EPYC).", "r²SCAN single points at the full cutoff, on the fine mesh with a search for lower electronic states, and on the coarse mesh, in our DFT code, 3 runs (113 atoms): 40 to 59 s each on one H100.", "single points in PBEsol, RPBE, optB86b-vdW, in our DFT code (113 atoms): 29 s on one H100."]}